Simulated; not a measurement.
{"material": "amorphous SiO₂/largely crystalline HfO₂ with an oxide layer of 75% Zr and 25% Ge", "family": "dipole layers between amorphous silica and largely crystalline hafnia", "design": {"dopant": "Zr", "codopant": "Ge", "share": 25}, "added_cations_1e14_per_cm2": {"Ge": 1.81, "Zr": 5.44}, "method": "Learned potentials made this structure. NEP89 quenched the two films, and PET-MAD relaxed them, and then, with every mass set to 25 u, melted the middle of the stack at 5000 K, held it at 3200 K for 4.5 ps, cooled it to 1400 K in 9 ps and then to 100 K, and relaxed it. r²SCAN at 500 eV (PAW, Γ point, dipole correction) then relaxed it for up to 12 steps, towards 0.12 eV/Å. Atoms tagged 0 stayed where the potentials put them, and those tagged 2 moved as one body. The undoped stacks' and crystalline oxides' values were calculated beforehand in the DFT code, with the same PAW files. A threshold shift is the vacuum step of a blank, which is the same stack with a layer of HfO₂, less this stack's.", "check_against_measurements": "This method missed its check: for six elements, differences between mean shifts were 0.32 V off, where 0.25 was allowed and predicting no change gives 0.44. That supports a large change's direction, and not its size. The other quantities are unchecked. No measured shift was compared for Ge. No measured shift was compared for Zr.", "limits": "There is no silicon channel, gate metal or fixed charge, and the layer was put at the interface by hand. The potentials have no explicit long-range electrostatics. PET-MAD's energies favour large dipoles more than r²SCAN's do, so it probably exaggerates differences between layers. The slab's free faces can set its gap. The melt's height is fixed by an assumed volume for each oxide, which the added thickness mostly repeats.", "note": "This is one small glass. Its step scatters from glass to glass by 0.6 to 1.2 V, depending on the layer, so only the mean of many is a prediction. A state's shares are as the DFT code divides it among the atoms, and another division would give other shares.", "zero_of_the_shifts": "The blank only adds HfO₂ to HfO₂, which should shift nothing, yet its vacuum step lies 0.26 ± 0.05 V from that of the stack with no layer, for an unknown cause. So the zero of these shifts is unsure by about that much, and those from the blank were mostly more negative than the measured ones. This layer's mean shift is negative from the blank and positive from the stack with no layer, so the calculation doesn't show which way it moves a threshold.", "threshold_shift_of_all_cells_V": {"mean": -0.097, "standard_error": 0.07, "cells": 127, "mean_from_the_stack_with_no_layer": 0.168}, "r2SCAN": {"vacuum_step_hafnia_less_silica_eV": -0.77, "slab_gap_eV": 3.722, "highest_filled_state_shares": {"O": 0.96, "Si": 0.0, "Hf": 0.04, "Zr": 0.0, "Ge": 0.0}, "lowest_empty_state_shares": {"O": 0.39, "Si": 0.01, "Hf": 0.2, "Zr": 0.35, "Ge": 0.04}, "threshold_shift_V": -0.925, "largest_force_left_eV_per_angstrom": 0.044, "dopants": {"Ge": {"effective_coordination_number": 4.33, "oxygen_bond_angstrom": 1.803, "share_of_its_oxygens_on_Si": 0.11, "share_of_its_oxygens_on_Hf": 0.44}, "Zr": {"effective_coordination_number": 5.07, "oxygen_bond_angstrom": 2.073, "share_of_its_oxygens_on_Si": 0.35, "share_of_its_oxygens_on_Hf": 0.5}}, "Si_O_Si_bridges": 43, "oxygens_on_one_Si": 10, "O_O_bonds": 0}, "structure_from_the_learned_potentials": {"cell_angstrom": [10.5, 10.5, 29.0], "elements": "O O O O O Si Si O O O O O O O Si O O Si O O O Si Si Si Si O O Si O O O Si O Si O O O O O O O Si O O O Si O Si O O Si Si O O Si O Si O O Si Si O O O Si O Si O O Si O Si O O O O Hf Hf O Hf Hf O O O O O O O O Hf O O Hf Hf O Hf O Hf Hf O O O Hf O Hf Hf O Hf O Hf O O O O Hf O Hf Hf O Hf O Hf O Hf O O O O O O O O O O O O O O O Hf Hf Hf O O O O Zr Zr O Zr O O O Zr O O Zr O O Ge O O O O O Zr Ge O", "tags": "000100001100000111100001011101001111100100100110101111101101001110011110211212212211111222212122211111211222112122121222111211122212112221212112111111111111111111111111", "positions_angstrom": [[8.595, 2.858, 5.144], [7.49, 2.323, 7.454], [4.572, 2.184, 7.739], [4.944, 6.797, 12.29], [8.938, 7.068, 8.396], [7.246, 3.088, 6.045], [4.482, 1.883, 6.149], [7.182, 4.684, 6.328], [6.829, 4.305, 12.12], [5.043, 0.228, 9.278], [0.291, 10.341, 7.809], [3.583, 8.041, 5.692], [9.866, 8.601, 6.102], [5.073, 6.066, 6.256], [10.054, 2.414, 5.746], [9.383, 2.127, 16.481], [1.765, 6.538, 12.71], [5.065, 1.856, 9.305], [3.968, 2.513, 10.267], [5.875, 2.416, 5.465], [7.478, 7.368, 6.294], [3.532, 6.531, 6.296], [8.811, 2.454, 8.376], [5.439, 8.013, 11.284], [6.568, 6.095, 6.831], [9.173, 3.708, 9.36], [2.67, 10.483, 10.272], [4.29, 1.596, 13.79], [2.935, 6.519, 7.817], [2.959, 4.816, 10.099], [10.207, 0.818, 5.408], [3.209, 9.513, 6.28], [3.376, 4.098, 12.491], [10.131, 9.388, 11.703], [0.878, 10.365, 12.023], [1.589, 4.658, 14.906], [8.962, 1.132, 9.282], [2.65, 5.409, 5.482], [6.499, 6.269, 8.452], [6.404, 2.353, 10.183], [4.184, 0.282, 5.904], [2.167, 3.931, 6.024], [0.7, 5.624, 9.042], [8.343, 9.506, 7.921], [10.048, 2.59, 7.356], [7.69, 6.758, 9.466], [5.504, 2.13, 12.801], [9.527, 10.202, 8.818], [8.615, 5.85, 10.417], [0.786, 3.398, 5.32], [2.954, 3.48, 11.072], [2.114, 0.819, 11.561], [9.86, 9.363, 10.119], [4.306, 8.379, 10.157], [0.213, 6.31, 12.368], [2.064, 4.099, 7.658], [3.77, 9.705, 9.366], [3.126, 0.974, 12.822], [1.741, 9.798, 5.684], [9.967, 5.012, 9.93], [8.673, 8.107, 7.126], [3.147, 9.31, 7.882], [10.225, 7.816, 12.008], [5.764, 9.255, 12.258], [8.828, 1.051, 13.273], [3.262, 2.797, 5.619], [2.335, 5.307, 8.729], [6.868, 7.669, 10.53], [8.122, 2.051, 12.217], [6.668, 2.714, 11.802], [8.905, 10.046, 12.576], [0.245, 10.005, 6.218], [3.935, 2.666, 23.789], [6.182, 2.672, 20.178], [3.491, 4.792, 16.986], [1.493, 2.665, 23.85], [6.952, 0.812, 19.849], [2.643, 4.415, 23.424], [9.143, 7.914, 21.835], [9.647, 9.703, 18.644], [0.054, 6.164, 22.325], [9.184, 9.67, 23.786], [6.126, 4.99, 17.893], [8.021, 6.23, 19.962], [8.505, 7.954, 18.169], [8.572, 1.173, 18.625], [0.592, 0.654, 18.108], [9.183, 2.669, 23.788], [6.742, 2.667, 23.843], [2.642, 0.915, 23.423], [6.423, 0.917, 22.024], [5.642, 7.926, 18.285], [7.889, 4.416, 23.417], [10.185, 2.808, 18.248], [1.493, 9.663, 23.848], [0.056, 2.666, 22.319], [9.145, 0.923, 21.832], [8.415, 8.023, 16.063], [1.835, 0.773, 19.761], [3.11, 7.095, 15.02], [3.272, 8.119, 17.626], [9.418, 9.889, 16.497], [2.642, 7.914, 23.425], [3.697, 2.662, 14.89], [9.551, 6.099, 18.63], [5.304, 6.167, 22.315], [6.418, 4.417, 22.026], [7.889, 7.916, 23.417], [6.101, 0.475, 18.07], [1.812, 7.991, 16.208], [3.895, 0.917, 21.838], [8.288, 4.283, 14.857], [6.742, 6.167, 23.841], [3.936, 9.669, 23.795], [6.929, 7.911, 19.788], [3.894, 7.921, 21.838], [1.768, 7.737, 19.831], [7.892, 0.917, 23.415], [1.171, 0.916, 22.034], [0.058, 9.664, 22.319], [5.527, 6.099, 20.129], [6.883, 4.523, 19.765], [0.605, 7.968, 18.149], [5.305, 2.666, 22.316], [7.518, 7.666, 14.228], [0.233, 6.343, 20.185], [0.625, 2.471, 20.01], [1.169, 4.417, 22.038], [1.495, 6.164, 23.856], [3.938, 6.167, 23.792], [2.879, 9.44, 19.904], [6.743, 9.668, 23.843], [6.926, 9.408, 16.068], [0.399, 9.682, 20.22], [9.14, 4.423, 21.833], [3.891, 4.421, 21.835], [9.184, 6.166, 23.797], [8.702, 4.066, 18.902], [1.171, 7.911, 22.036], [4.361, 9.744, 18.517], [5.304, 9.668, 22.32], [4.362, 6.236, 18.2], [3.361, 0.967, 18.543], [6.42, 7.918, 22.026], [0.194, 5.004, 11.389], [5.562, 9.71, 20.216], [0.47, 0.878, 15.847], [7.421, 5.587, 13.516], [8.282, 5.933, 16.632], [7.562, 1.053, 16.616], [1.67, 9.808, 15.609], [4.936, 0.329, 14.599], [1.496, 2.527, 16.645], [10.145, 5.137, 15.446], [7.696, 0.756, 14.436], [2.939, 6.241, 19.49], [3.448, 5.942, 13.418], [0.125, 4.739, 17.449], [6.741, 2.83, 16.502], [2.659, 3.665, 15.948], [10.409, 7.172, 15.706], [10.212, 1.382, 14.018], [1.705, 2.381, 11.191], [8.085, 9.589, 19.985], [5.978, 5.321, 14.946], [6.447, 9.645, 14.078], [6.938, 4.569, 16.265], [9.623, 5.836, 13.497]]}, "structure_after_r2SCAN": {"cell_angstrom": [10.5, 10.5, 29.0], "elements": "O O O O O Si Si O O O O O O O Si O O Si O O O Si Si Si Si O O Si O O O Si O Si O O O O O O O Si O O O Si O Si O O Si Si O O Si O Si O O Si Si O O O Si O Si O O Si O Si O O O O Hf Hf O Hf Hf O O O O O O O O Hf O O Hf Hf O Hf O Hf Hf O O O Hf O Hf Hf O Hf O Hf O O O O Hf O Hf Hf O Hf O Hf O Hf O O O O O O O O O O O O O O O Hf Hf Hf O O O O Zr Zr O Zr O O O Zr O O Zr O O Ge O O O O O Zr Ge O", "tags": "000100001100000111100001011101001111100100100110101111101101001110011110211212212211111222212122211111211222112122121222111211122212112221212112111111111111111111111111", "positions_angstrom": [[8.595, 2.858, 5.144], [7.49, 2.323, 7.454], [4.572, 2.184, 7.739], [5.004, 6.668, 12.146], [8.938, 7.068, 8.396], [7.246, 3.088, 6.045], [4.482, 1.883, 6.149], [7.182, 4.684, 6.328], [6.866, 4.134, 11.96], [5.087, 0.151, 9.213], [0.291, 10.341, 7.809], [3.583, 8.041, 5.692], [9.866, 8.601, 6.102], [5.073, 6.066, 6.256], [10.054, 2.414, 5.746], [9.504, 1.81, 16.321], [1.859, 6.369, 12.659], [5.104, 1.775, 9.255], [4.027, 2.428, 10.234], [5.875, 2.416, 5.465], [7.478, 7.368, 6.294], [3.532, 6.531, 6.296], [8.811, 2.454, 8.376], [5.454, 7.929, 11.201], [6.568, 6.095, 6.831], [9.147, 3.729, 9.323], [2.727, 10.401, 10.243], [4.437, 1.364, 13.698], [2.935, 6.519, 7.817], [2.94, 4.727, 10.079], [10.207, 0.818, 5.408], [3.209, 9.513, 6.28], [3.466, 3.926, 12.433], [10.202, 9.25, 11.639], [0.953, 10.204, 11.98], [1.645, 4.32, 14.744], [8.989, 1.137, 9.286], [2.65, 5.409, 5.482], [6.499, 6.269, 8.452], [6.473, 2.23, 10.078], [4.184, 0.282, 5.904], [2.167, 3.931, 6.024], [0.702, 5.656, 9.014], [8.343, 9.506, 7.921], [10.048, 2.59, 7.356], [7.711, 6.732, 9.455], [5.613, 1.902, 12.675], [9.527, 10.202, 8.818], [8.646, 5.84, 10.422], [0.786, 3.398, 5.32], [2.984, 3.361, 11.019], [2.173, 0.691, 11.547], [9.882, 9.302, 10.071], [4.337, 8.278, 10.06], [0.314, 6.178, 12.304], [2.064, 4.099, 7.658], [3.815, 9.641, 9.335], [3.208, 0.788, 12.787], [1.741, 9.798, 5.684], [9.983, 4.997, 9.89], [8.673, 8.107, 7.126], [3.147, 9.31, 7.882], [10.343, 7.683, 11.925], [5.726, 9.176, 12.169], [8.913, 0.913, 13.169], [3.262, 2.797, 5.619], [2.335, 5.307, 8.729], [6.916, 7.666, 10.497], [8.215, 1.895, 12.091], [6.75, 2.542, 11.692], [8.956, 9.879, 12.505], [0.245, 10.005, 6.218], [4.026, 2.29, 23.568], [6.299, 2.312, 19.968], [3.577, 4.507, 16.806], [1.584, 2.29, 23.628], [7.082, 0.456, 19.671], [2.733, 4.039, 23.202], [9.234, 7.539, 21.614], [9.776, 9.374, 18.443], [0.145, 5.788, 22.104], [9.274, 9.294, 23.564], [6.231, 4.676, 17.676], [8.126, 5.868, 19.75], [8.648, 7.612, 17.967], [8.699, 0.843, 18.456], [0.718, 0.326, 17.909], [9.274, 2.293, 23.566], [6.832, 2.291, 23.621], [2.732, 0.539, 23.201], [6.513, 0.542, 21.803], [5.803, 7.597, 18.05], [7.979, 4.041, 23.195], [10.291, 2.477, 18.079], [1.584, 9.287, 23.627], [0.147, 2.291, 22.098], [9.236, 0.547, 21.61], [8.539, 7.734, 15.883], [1.964, 0.432, 19.569], [3.233, 6.754, 14.958], [3.42, 7.836, 17.41], [9.552, 9.564, 16.297], [2.733, 7.538, 23.204], [3.898, 2.463, 14.776], [9.655, 5.75, 18.434], [5.395, 5.791, 22.094], [6.509, 4.042, 21.804], [7.98, 7.54, 23.196], [6.219, 0.169, 17.891], [1.896, 7.696, 16.069], [3.986, 0.542, 21.616], [8.387, 3.985, 14.618], [6.833, 5.792, 23.619], [4.026, 9.294, 23.573], [7.05, 7.558, 19.581], [3.984, 7.545, 21.617], [1.887, 7.402, 19.668], [7.982, 0.542, 23.193], [1.261, 0.54, 21.812], [0.148, 9.289, 22.097], [5.63, 5.755, 19.906], [6.972, 4.169, 19.545], [0.76, 7.671, 17.966], [5.395, 2.291, 22.095], [7.61, 7.435, 14.038], [0.351, 5.984, 19.963], [0.731, 2.118, 19.83], [1.259, 4.042, 21.816], [1.586, 5.788, 23.634], [4.029, 5.791, 23.57], [2.999, 9.106, 19.695], [6.834, 9.292, 23.622], [7.073, 9.152, 15.889], [0.513, 9.332, 20.015], [9.231, 4.047, 21.611], [3.982, 4.045, 21.614], [9.274, 5.79, 23.575], [8.789, 3.715, 18.694], [1.261, 7.535, 21.815], [4.481, 9.426, 18.31], [5.395, 9.292, 22.098], [4.483, 5.937, 17.98], [3.486, 0.648, 18.36], [6.511, 7.542, 21.805], [0.248, 4.878, 11.312], [5.683, 9.346, 20.002], [0.595, 0.577, 15.666], [7.539, 5.384, 13.345], [8.369, 5.618, 16.42], [7.659, 0.78, 16.469], [1.752, 9.482, 15.386], [5.089, 0.109, 14.514], [1.64, 2.191, 16.468], [10.225, 4.796, 15.267], [7.789, 0.606, 14.318], [3.054, 5.932, 19.263], [3.582, 5.755, 13.303], [0.219, 4.404, 17.254], [6.853, 2.551, 16.307], [2.758, 3.377, 15.779], [10.514, 6.843, 15.586], [10.318, 1.222, 13.869], [1.758, 2.248, 11.178], [8.209, 9.231, 19.771], [6.089, 5.081, 14.75], [6.602, 9.445, 13.923], [7.037, 4.282, 16.05], [9.708, 5.68, 13.396]]}, "run_times": ["melt and quench of 2 cells with the learned potential PET-MAD, 64 runs (168 atoms): 2,061 to 4,903 s each on 4 vCPUs (AMD EPYC, Intel Xeon).", "r²SCAN relaxation, 128 runs (168 atoms): 101 to 600 s each on 16 vCPUs (AMD EPYC, Intel Xeon).", "HSE06 single point, 4 runs (168 atoms): 434 to 776 s each on 16 vCPUs (AMD EPYC, Intel Xeon)."]}